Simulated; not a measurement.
{"formula": "MoPt3", "space_group": "I4/mmm", "property": "orbital make-up of the electronic states", "method": {"name": "r²SCAN, with Löwdin's projections of the states", "program": "our DFT code", "known_error": "In our tests on 61 crystals, our DFT code and VASP agreed within 0.05 eV on a centre and 1 point on a share nine times in ten, but another choice of orbitals often changes a share by 10 to 60% of itself, and typically moves a centre by 0.1 eV, or by 0.3 for an early metal's d and 0.7 for a metal's p."}, "notes": ["Our DFT code projects the states on free atoms' orbitals, made orthogonal by Löwdin's method, and our own script averages over energy, so counts and shares are approximate.", "A shell's centre is the mean energy of the middle 80% of its filled states, over all its element's atoms, and its marks are the means around their 10% and 90% points. Its count includes its share of the bonds, so a formally empty shell has one too.", "Energies are from the Fermi level, and states are counted down to −12 eV, or −17 for Mo 4d. A shell may have gaps between its marks, so its centre is a mean and needn't be a level. Weight in a distant band can pull a mark far out, and the centre too.", "Densities of states are of both spins, and are converged to about 5%, except beside narrow peaks and in dips. Those at the Fermi level are averaged over about 0.1 eV, so beside a steep edge they take in its tail.", "The rest of the states lies in shells that aren't named, such as most elements' outer s, or in no orbital, as between the atoms. Most metals' empty p shells aren't projected on, so their neighbours' counts and shares take in part of that weight.", "These states are calculated without spin–orbit coupling, which would split Pt 5d."], "caution": "The crystal's structure or ground state is in some doubt; see the notes after the results.", "values": {"filled_shells": {"Mo 4d": {"electrons_per_atom": 5.1, "centre_eV": -3.22, "lower_mark_eV": -6.6, "upper_mark_eV": -0.4}, "Pt 5d": {"electrons_per_atom": 8.9, "centre_eV": -3.97, "lower_mark_eV": -6.5, "upper_mark_eV": -1.2}}, "states_at_the_fermi_level_per_eV_per_atom": 0.66, "mean_states_per_eV_per_atom_in_ranges_from_the_fermi_level": {"−1.5 to 0 eV": 0.84, "−0.3 to 0 eV": 0.68, "0 to 0.3 eV": 0.67, "0 to 1.5 eV": 0.94}, "shares_at_the_fermi_level_percent": {"Mo 4d": 51, "Pt 5d": 42, "the rest": 8}, "states_at_the_fermi_level_per_eV_per_atom_of_its_element": {"Mo 4d": 1.34, "Pt 5d": 0.37}}, "structure": {"cell": {"a": 3.891, "c": 8.02}, "sites": [["Mo", "2a", 0, 0, 0], ["Pt", "2b", 0, 0, 0.5], ["Pt", "4d", 0, 0.5, 0.25]], "relaxed_in": "r²SCAN", "starting_structure": "a calculated one from the Alexandria database"}, "ground_state": {"method": "r²SCAN", "program": "our DFT code", "energy_above_hull_meV_per_atom": 34, "magnetic_order": "ferromagnetic"}, "notes_on_the_results": {"notes": ["Within 1.5 eV of the Fermi level the density of states, per eV and atom and averaged over about 0.1 eV, is highest (1.34) at +1.05 eV. Within 1.5 eV of the Fermi level it is lowest (0.65) at +0.35 eV.", "The remaining notes are on the crystal's structure and ground state.", "Another structure of this formula, one built by analogy with a form of MoNi₃, in space group Pmmn, lies 16 meV per atom below the crystal.", "DFT often gives a metal weak moments that the real one lacks, so this one's may not be real."]}, "run_times": {"this_property": ["Our DFT code, r²SCAN single point with density of states, 2 runs (4 atoms, 19×19×19 k-mesh for the density of states, spin-polarised): 35 s (15×15×15 k-mesh) and 36 s (10×10×10 k-mesh) on 16 vCPUs (Intel Xeon)."]}}